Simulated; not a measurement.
{"formula": "V6CoIr", "space_group": "Pm-3", "property": "Mössbauer parameters", "of": {"nucleus": "193Ir"}, "method": {"name": "r²SCAN", "program": "dft", "known_error": "These runs use the DFT code's usual PAW data, as the ground state did."}, "notes": ["The hyperfine field rests on the calculated magnetic order, leaves out its orbital and dipolar parts, which can be as large, and isn't given as a value. It has hardly been tested at this nucleus, and may be several times off.", "Spin–orbit coupling is left out, which can move the gradients at and beside Ir. In our tests it moved some heavy elements' by next to nothing, and Bi's in Bi₂Se₃ by over half.", "The gradients are those of the magnetic state, whose order, uneven filling of the orbitals or slight distortion can give a site a gradient or an asymmetry that the structure's symmetry forbids.", "Where the asymmetry is near 1, the signs and Vzz's axis say little.", "The remaining notes are on the crystal's structure and ground state.", "r²SCAN puts the magnetic metals Cr, Fe and Co too low in energy beside many of their compounds, so one that has been made can seem unstable, most of all where that element is among its competing phases."], "caution": "The crystal's structure or ground state is in some doubt; see the notes after the results.", "values": {"sites": {"Ir": {"isomer_shift_mm_per_s": 2.61, "quadrupole_splitting_mm_per_s": 0.05, "Vzz_1e21_V_per_m2": 0.32, "asymmetry": 0.82, "Vzz_axis": "along ⟨100⟩", "contact_hyperfine_field_T": null}}}, "structure": {"cell": {"a": 4.695}, "sites": [["V", "6f", 0.246, 0, 0.5], ["Co", "1a", 0, 0, 0], ["Ir", "1b", 0.5, 0.5, 0.5]], "relaxed_in": "r²SCAN", "starting_structure": "a calculated one from the Materials Project"}, "ground_state": {"method": "r²SCAN", "program": "dft", "energy_above_hull_meV_per_atom": 13, "magnetic_order": "antiferromagnetic"}, "notes_on_the_results": {"notes": ["The parameters are for atoms at rest. Velocities are for the γ ray of 73 keV. The splitting has the sign of eQVzz, for the ground level's tabulated quadrupole moment Q of +751 mb (Stone, IAEA, INDC(NDS)-0833, 2021).", "At Ir the calculation gives a contact hyperfine field of zero.", "By Löwdin's projections in the DFT code, Ir's d orbitals hold 7.88 electrons, and dxy + dx²−y² − (dxz + dyz)/2 − dz² is 0.00, with z along the axis of Vzz. These counts move charge from anions to cations, so they compare only between sites with like neighbours, and to about 0.03 electron. A positive imbalance makes Vzz more positive, but uneven p orbitals, which aren't counted, often outweigh it.", "The isomer shift is against Ir metal, from the density at the nucleus by a straight line that is fitted to the measured shifts of 7 sites. So few sites make the known error itself unsure, and five of them are complex ions, which we calculated in salts of our own choice.", "The structure's symmetry would allow no gradient at Ir, but the magnetic order, or a distortion too slight to be shown, breaks that symmetry.", "The remaining notes are on the crystal's structure and ground state.", "DFT often gives a metal weak moments that the real one lacks, so this one's may not be real."]}, "run_times": {"this_property": ["r²SCAN single point with electric field gradients (16 atoms, 900 k-points, spin-polarised): 98 s on 16 vCPUs (Intel Xeon).", "r²SCAN single point with electric field gradients on a coarser k-mesh as a check (16 atoms, 448 k-points, spin-polarised): 64 s on 16 vCPUs (Intel Xeon).", "r²SCAN single point (16 atoms, 432 k-points, spin-polarised): 65 s on 16 vCPUs (AMD EPYC).", "Together these used 61 vCPU-minutes."]}}